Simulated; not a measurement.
{"formula": "CdTcCl6", "space_group": "P-31m", "property": "magnetic ground state among collinear orders", "method": {"name": "r²SCAN+rVV10", "program": "dft", "known_error": "On insulators without a U in our tests, it told rightly whether a magnet has a net moment or is an antiferromagnet in 124 of 135, missed measured ordered moments by 0.4 μB on average, and gave an order to 9 of 22 that really have none. Its competing phases and elements may have used any of our builds. Put on one zero, their energies agreed within 0.13 meV per atom in nine of ten, but about one magnetic run in fifty ended in another state."}, "notes": ["The moments are spins alone, and a site's is that within a sphere whose radius is about 0.4 of its atom's shortest bond. That holds only a third to three quarters of a 4d or 5d ion's spin.", "Without a U, the gap in r²SCAN+rVV10 of a compound with moments on an open d shell can be several times too narrow."], "caution": "Some of these results are doubtful; see the notes after them.", "values": {"magnetic_order": "antiferromagnetic", "kind_of_order_is_decided_in_this_method": true, "net_moment_μB_per_formula_unit": 0.0, "site_moments_μB": {"Tc": [2.07, -2.07], "Cl": [0.04, -0.04]}, "list_of_orders": [{"order": "the ground state's order (spins opposed in 2/3 of the Tc–Tc pairs at 6.15 Å and all at 6.42 Å)", "energy_meV_per_magnetic_atom": -8.6}, {"order": "spins opposed in none of the Tc–Tc pairs at 6.15 Å and all at 6.42 Å", "energy_meV_per_magnetic_atom": -6.8}, {"order": "spins opposed in 2/3 of the Tc–Tc pairs at 6.15 Å and none at 6.42 Å", "energy_meV_per_magnetic_atom": -2.2}, {"order": "parallel spins", "energy_meV_per_magnetic_atom": 0}]}, "structure": {"cell": {"a": 6.15, "c": 6.42}, "sites": [["Cd", "1a", 0, 0, 0], ["Tc", "1b", 0, 0, 0.5], ["Cl", "6k", 0.311, 0, 0.2814]], "relaxed_in": "r²SCAN+rVV10", "starting_structure": "a calculated one from the Alexandria database"}, "ground_state": {"method": "r²SCAN+rVV10", "program": "dft", "energy_above_hull_meV_per_atom": 43}, "notes_on_the_results": {"notes": ["By their coarse meshes of k-points, the list's energies can be several meV off.", "The crystal's relaxation began in space group C2/m with 8 atoms in the primitive cell, and ended within 0.03 Å of the higher symmetry of space group P-31m.", "Spins are opposed in 2/3 of the Tc–Tc pairs at 6.15 Å and in all at 6.42 Å. The spins form alternating (101) layers, 4.1 Å apart. With its spins parallel, the net moment is 3.00 μB per formula unit, which counts the spin outside the spheres too.", "This is the lowest state found from nine collinear starts. The list's distances and energies, per Tc, are from rougher runs with fewer k-points, on the structure relaxed from parallel spins. With the two compared states relaxed and with the full k-points, this state lies 8.7 meV per Tc below parallel spins. The list leaves out the state without moments, which lies at +1486."]}}